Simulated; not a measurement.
{"formula": "Pd8SnP2", "space_group": "C2/m", "property": "optical response and colour of a metal", "method": {"name": "r²SCAN", "program": "dft", "known_error": "In our tests on 21 metals, its reflectance near 633 nm missed the measured one by 4 percentage points in the median, but by 19 to 28 in copper, TiN and AuAl₂, and in an earlier test by 38 in VN."}, "notes": ["The spectrum is that of independent particles, without local fields or spin–orbit coupling. The free electrons' damping isn't calculated, but taken as 0.1 eV. The transitions between bands are smeared by 0.1 eV, and their lifetimes, which would smooth peaks and dips, are left out.", "A reflectance is a flat surface's at normal incidence, and the colour is that of its mirror reflection in daylight. They and ε are means over polarisations. The film is free-standing and has that mean ε, and the sunlight is AM1.5G. The sphere is far smaller than the wavelength, and a value for a range is a mean over photon energy.", "The lowest plasmon is taken as the first energy at which ε₁ rises through zero with an ε₂ under 2, or under 5 if that zero is sharp. The strongest peak of energy loss can lie far higher. Over 8 eV ε₁ often grazes zero, so the plasmon can be many eV wide, and another zero could have counted. Its energy hasn't been tested against measurement."], "values": {"unscreened_plasma_energy_of_free_electrons_eV": 4.05, "least_unscreened_plasma_energy_over_polarisations_eV": 3.55, "polarisation_of_plasmon_and_onset": "in the direction in which the crystal conducts best", "lowest_plasmon_eV": 17.35, "interband_onset_eV": null, "reflectance_percent": {"450 nm": 48, "550 nm": 54, "633 nm": 56, "650 nm": 56}, "permittivity_at_633_nm": {"ε1": -4.0, "ε2": 17}, "interband_ε2": {"0.5 eV": 75, "0.75 eV": 40, "1 eV": 33, "1.25 eV": 30, "1.5 eV": 22, "2 eV": 16, "3 eV": 9.2, "5 eV": 6.7}, "plasmonic_quality_−ε1/ε2_at_633_nm": 0.24, "colour_CIELAB": {"L*": 78, "a*": -2, "b*": 6, "C*": 6}, "sunlight_absorbed_by_an_opaque_piece_percent": 40, "daylight_through_a_10_nm_film_percent": 29, "width_of_hyperbolic_range_eV": 0.0, "absorption_of_a_small_sphere_in_water_um2_per_um3": {"400 to 700 nm": 21, "700 to 1350 nm": 5.5}, "mean_interband_ε2_from_800_to_2500_nm": 36}, "structure": {"cell": {"a": 7.372, "b": 10.797, "c": 4.377, "beta": 104.65}, "sites": [["Pd", "4g", 0, 0.2485, 0], ["Pd", "4i", 0.3818, 0, 0.1899], ["Pd", "8j", 0.1949, 0.1315, 0.5907], ["Sn", "2a", 0, 0, 0], ["P", "4h", 0, 0.3228, 0.5]], "relaxed_in": "r²SCAN", "starting_structure": "a calculated one from the Alexandria database"}, "ground_state": {"method": "r²SCAN", "program": "dft", "energy_above_hull_meV_per_atom": 21, "magnetic_order": "none"}, "notes_on_the_results": {"notes": ["The free electrons' plasma energy is 4.05 eV (4.4 along b, 4.1 at 36° from a and 3.6 at 50° from c). The plasmon is given for light polarised in the direction in which the crystal conducts best. That polarisation's ε₁ first rises through zero at 2.98 eV, but with an ε₂ of 8.9 that is too damped to count as a plasmon. The lowest zero that is sharp, or has little loss, is the plasmon at 17.35 eV.", "For light polarised in the direction in which the crystal conducts best, the ε₂ of the transitions between bands is already over 1 at 0.3 eV, the lowest energy that is looked at, so no onset is given. A clear window, in which it stays under 1 just above the plasmon, is looked for only where the plasmon lies under 5 eV.", "At 633 nm, depending on the polarisation, the reflectance runs from 53 to 60%, a contrast of 7 points.", "The absorption of a small sphere of it in water has no strong, clear peak between 0.5 and 5 eV, but rises to 63 μm² per μm³ by 5 eV. The sphere's plasmon needs ε₁ near −3.5 and a small ε₂.", "From 4.54 eV to 5.72 eV, ε₁ is negative for one polarisation and positive for another, and that is the widest of several such stretches. But to count as hyperbolic it has to be larger in size than ε₂ in both, and no such range is 0.05 eV wide. Within that stretch it comes nearest at 4.96 eV, where ε is −0.66 + 7.1i along b and 0.68 + 6.7i nearly perpendicular to the ab plane."]}, "run_times": {"this_property": ["r²SCAN single point with independent-particle optics (11 atoms, 360 k-points, 180-point k-mesh for the optics, 179 bands, k·p interpolation between the k-points): 63 s on 16 vCPUs (AMD EPYC)."]}}